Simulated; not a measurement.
{"formula": "MgZn7O8", "space_group": "Cm", "property": "phonon spectrum", "method": {"name": "harmonic phonons by finite displacements in r²SCAN", "program": "The DFT code for the forces and phonopy 4.13 for the interpolation, with our own scripts for the force constants and sums", "known_error": "In our tests of r²SCAN on insulators without moments, the highest optical frequency at Γ, without any longitudinal shift, was typically 1.3% from the measured one (91 crystals) and the entropy at 298 K 1.2% (62), with nine in ten within about 6 and 4%, but one soft polar mode was 30% too low."}, "notes": ["The force constants are from frozen waves at 6 distinct wavevectors, on a superlattice that is at least 12 Å across.", "The LO–TO splitting is from Born charges and ε∞ found by perturbation theory with r²SCAN.", "The optical frequencies at Γ are without the shift of the longitudinal modes.", "The sums over the modes are given whether or not the crystal survives to each temperature, and leave out anharmonicity and thermal expansion.", "An instability between the calculated wavevectors could be missed, as could a weak one to a uniform strain.", "The Debye temperature is that of a Debye spectrum with the same mean frequency, and can lie far from the usual one, which rests on the sound waves.", "The dispersion's lines are in the reciprocal axes of the conventional cell, and run from Γ up to the wave that doubles the primitive cell. A point with * is interpolated, which is least sure for the lowest branches, and can make a real mode imaginary. At ζ = 0 the longitudinal modes have their shift for that direction.", "Wavevectors q are in the reciprocal axes of the conventional cell.", "The remaining notes are on the crystal's structure and ground state.", "The gap of an oxide of Zn, Cd, In or tetravalent Sn in r²SCAN is often half the real one."], "structure": {"cell": {"a": 10.398, "b": 6.478, "c": 7.649, "beta": 132.82}, "sites": [["Mg", "2a", 0, 0, 0], ["Zn", "2a", 0.0854, 0, 0.6678], ["Zn", "2a", 0.5023, 0, 0.0019], ["Zn", "2a", 0.5832, 0, 0.6656], ["Zn", "4b", 0.2499, 0.2514, 0.4994], ["Zn", "4b", 0.3349, 0.2482, 0.167], ["O", "2a", 0.1894, 0, 0.9999], ["O", "2a", 0.2754, 0, 0.6672], ["O", "2a", 0.6926, 0, 0.0006], ["O", "2a", 0.775, 0, 0.6682], ["O", "4b", 0.0245, 0.2493, 0.166], ["O", "4b", 0.441, 0.2505, 0.5001]], "relaxed_in": "r²SCAN", "starting_structure": "an ordered model of a disordered alloy, made by putting other elements into a structure from the Materials Project or the Crystallography Open Database and relaxing it with the learned potential PET-OMat"}, "values": {"has_imaginary_modes": false, "highest_frequency_cm-1": 606, "optical_frequencies_at_gamma_cm-1": [89, 97, 98, 110, 112, 115, 116, 116, 118, 126, 134, 142, 150, 183, 241, 259, 261, 265, 315, 322, 329, 383, 405, 405, 428, 431, 435, 443, 447, 448, 452, 454, 455, 469, 480, 511, 519, 523, 539, 545, 548, 549, 551, 554, 554], "highest_longitudinal_frequency_at_gamma_cm-1": 604, "frequencies_at_zone_boundary_cm-1": {"q = (0, 0, 1/2)": [67, 71, 78, 81, 103, 105, 109, 115, 119, 131, 150, 151, 157, 162, 166, 167, 174, 220, 244, 246, 251, 293, 308, 318, 395, 404, 414, 427, 437, 437, 441, 453, 477, 480, 482, 484, 491, 504, 516, 521, 524, 528, 542, 543, 545, 553, 568, 606], "q = (1, 0, 1/2)": [71, 71, 75, 76, 90, 92, 112, 115, 116, 126, 128, 136, 142, 150, 174, 177, 184, 222, 240, 243, 259, 298, 315, 326, 411, 411, 420, 423, 432, 435, 441, 445, 454, 460, 468, 472, 487, 496, 518, 521, 540, 546, 548, 548, 549, 553, 556, 587], "q = (1/2, 1/2, 0)": [79, 80, 84, 84, 102, 110, 114, 125, 136, 138, 145, 153, 156, 167, 170, 177, 184, 219, 234, 238, 245, 288, 302, 312, 409, 418, 419, 426, 433, 446, 449, 460, 468, 471, 474, 484, 488, 500, 516, 521, 530, 533, 537, 543, 550, 557, 564, 603], "q = (1/2, 1/2, 1/2)": [80, 80, 83, 85, 102, 110, 115, 125, 136, 140, 145, 152, 156, 165, 170, 178, 185, 222, 233, 236, 243, 290, 299, 312, 408, 419, 423, 427, 432, 447, 449, 460, 464, 471, 475, 485, 488, 505, 509, 521, 531, 532, 538, 541, 552, 558, 566, 599], "q = (1, 0, 0)": [99, 100, 101, 116, 117, 118, 120, 121, 123, 131, 135, 140, 166, 174, 179, 188, 213, 215, 217, 230, 230, 283, 295, 303, 431, 431, 433, 434, 436, 443, 445, 448, 458, 468, 481, 482, 491, 498, 513, 518, 520, 527, 545, 552, 553, 557, 573, 589]}, "dispersion_cm-1": {"(ζ, 0, 0)": {"ζ = 0": [0, 0, 0, 89, 97, 98, 110, 112, 115, 116, 116, 117, 126, 134, 142, 150, 184, 241, 259, 261, 265, 317, 322, 329, 395, 405, 428, 431, 434, 443, 447, 448, 452, 454, 455, 469, 476, 501, 516, 523, 538, 543, 548, 549, 549, 552, 554, 598], "ζ = 1/2*": [54, 65, 95, 99, 103, 107, 111, 119, 119, 124, 129, 134, 145, 151, 159, 162, 182, 235, 239, 248, 254, 299, 315, 318, 410, 413, 424, 429, 431, 443, 446, 452, 457, 463, 466, 477, 485, 498, 514, 518, 536, 541, 543, 544, 551, 555, 568, 594], "ζ = 1": [99, 100, 101, 116, 117, 118, 120, 121, 123, 131, 135, 140, 166, 174, 179, 188, 213, 215, 217, 230, 230, 283, 295, 303, 431, 431, 433, 434, 436, 443, 445, 448, 458, 468, 481, 482, 491, 498, 513, 518, 520, 527, 545, 552, 553, 557, 573, 589]}, "(0, ζ, 0)": {"ζ = 0": [0, 0, 0, 89, 97, 98, 110, 111, 115, 116, 116, 117, 126, 134, 142, 150, 183, 241, 259, 261, 265, 315, 322, 332, 383, 405, 428, 431, 435, 441, 447, 448, 452, 454, 455, 468, 481, 501, 511, 519, 539, 545, 548, 549, 551, 552, 554, 604], "ζ = 1/2*": [70, 73, 108, 111, 115, 116, 124, 128, 129, 133, 138, 144, 145, 154, 160, 174, 195, 230, 235, 235, 238, 297, 301, 306, 401, 421, 439, 440, 442, 444, 451, 455, 458, 462, 467, 475, 495, 503, 512, 517, 527, 532, 539, 550, 551, 561, 567, 599], "ζ = 1": [99, 100, 101, 116, 117, 118, 120, 121, 123, 131, 135, 140, 166, 174, 179, 188, 213, 215, 217, 230, 230, 283, 295, 303, 431, 431, 433, 434, 436, 443, 445, 448, 458, 468, 481, 482, 491, 498, 513, 518, 520, 527, 545, 552, 553, 557, 573, 589]}, "(0, 0, ζ)": {"ζ = 0": [0, 0, 0, 89, 97, 98, 110, 112, 115, 116, 116, 117, 126, 134, 142, 150, 183, 241, 259, 261, 265, 315, 324, 329, 383, 405, 428, 431, 434, 443, 447, 448, 452, 454, 455, 469, 479, 500, 511, 523, 538, 543, 548, 549, 550, 553, 554, 604], "ζ = 1/4*": [39, 41, 85, 89, 104, 106, 107, 108, 113, 122, 130, 134, 135, 137, 155, 159, 190, 228, 252, 255, 259, 308, 315, 324, 387, 409, 419, 429, 439, 440, 441, 453, 455, 469, 471, 471, 487, 503, 514, 522, 527, 538, 546, 547, 548, 554, 563, 605], "ζ = 1/2": [67, 71, 78, 81, 103, 105, 109, 115, 119, 131, 150, 151, 157, 162, 166, 167, 174, 220, 244, 246, 251, 293, 308, 318, 395, 404, 414, 427, 437, 437, 441, 453, 477, 480, 482, 484, 491, 504, 516, 521, 524, 528, 542, 543, 545, 553, 568, 606]}}, "density_of_states": {"bin_width_cm-1": 40, "percent_of_modes": [0, 3, 13, 13, 7, 5, 4, 6, 0, 0, 10, 13, 8, 13, 4, 1]}, "mean_frequency_cm-1": 329, "mean_frequency_by_element_cm-1": {"Mg": 358, "Zn": 185, "O": 451}, "debye_temperature_of_the_mean_frequency_K": 631, "widest_gap_cm-1": 51, "branch_groups": [{"branches": 21, "range_cm-1": [0, 265], "kinetic_energy_percent": {"Zn": 86, "O": 11}}, {"branches": 3, "range_cm-1": [283, 332], "kinetic_energy_percent": {"Mg": 43, "Zn": 36, "O": 21}}, {"branches": 23, "range_cm-1": [383, 576], "kinetic_energy_percent": {"O": 88}}, {"branches": 1, "range_cm-1": [585, 606], "kinetic_energy_percent": {"O": 72, "Mg": 23}}], "zero_point_energy_meV_per_atom": 61.2, "vibrational_free_energy_meV_per_atom": {"50 K": 61, "100 K": 59, "200 K": 49, "298 K": 31, "600 K": -61, "1000 K": -239}, "vibrational_entropy_J_per_K_mol_atoms": {"50 K": 1.5, "100 K": 5.7, "200 K": 14.0, "298 K": 21.1, "600 K": 36.4, "1000 K": 48.6}, "isochoric_heat_capacity_J_per_K_mol_atoms": {"50 K": 3.6, "100 K": 8.6, "200 K": 15.8, "298 K": 19.7, "600 K": 23.4, "1000 K": 24.4}, "isochoric_specific_heat_at_298_K_J_per_g_K": 0.517, "mean_on_site_force_constant_N_per_m": {"Mg": 216, "Zn": 177, "O": 205}, "rms_displacement_along_one_axis_at_298_K_Å": {"Mg": 0.082, "Zn": 0.086, "O": 0.084}, "rms_displacement_along_one_axis_at_0_K_Å": {"Mg": 0.05, "Zn": 0.043, "O": 0.054}, "rms_displacement_by_axis_at_298_K_Å": {"Mg": {"a": 0.085, "b": 0.081, "c": 0.083}, "Zn": {"a": 0.087, "b": 0.086, "c": 0.086}, "O": {"a": 0.085, "b": 0.084, "c": 0.084}}}, "ground_state": {"method": "r²SCAN", "program": "dft", "energy_above_hull_meV_per_atom": 12, "magnetic_order": "none"}, "notes_on_the_results": {"notes": ["The zone's boundary is listed only where a wave doubles the cell. The softest mode there has 84% of its kinetic energy on Zn and 16% on O, and moves the atoms mostly along b. Zn moves furthest."]}, "run_times": {"this_property": ["r²SCAN single point (16 atoms, 128 k-points): 28 s on 4 vCPUs (AMD EPYC).", "r²SCAN single point, 236 runs: from 7 s (16 atoms, 128 k-points) to 29 s (32 atoms, 64 k-points) on 16 vCPUs, summing to 76 min.", "r²SCAN DFPT permittivity and Born charges with their ground state (16 atoms, 96 k-points, 336-point k-mesh for the density and further k-points of its own for the field's response): 5.1 min on 4 vCPUs (AMD EPYC).", "phonopy, phonon spectrum and thermal properties from given force constants (16 atoms): 9 s on 4 vCPUs (AMD EPYC).", "phonopy, phonon density of states from given force constants (16 atoms): 5 s on 4 vCPUs (AMD EPYC).", "phonopy, phonon dispersion from given force constants (16 atoms): 2 s on 4 vCPUs (AMD EPYC).", "Together these used 21 vCPU-hours."]}}